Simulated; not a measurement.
{"formula": "Ca6GeO8", "space_group": "Fm-3m", "property": "electronic permittivity and Born charges", "method": {"name": "HSE06 perturbation theory, with the ions held, on the structure from r²SCAN", "program": "dft", "known_error": "In our tests of HSE06 on 19 crystals without moments, the electronic permittivity was typically 2% from the measured one, and at worst 35% too low."}, "notes": ["The indices and the reflectance, at normal incidence, hold well below the gap and above the vibrations, and the polarisability is by Clausius and Mossotti's relation.", "Tensors have x along a and y in the plane of a and b, and a Born tensor is that of the atom at its site's listed position, with a row for each direction of the field. An element's sites are numbered in the structure's order.", "The structure's stability wasn't tested in HSE06.", "The remaining notes are on the crystal's structure and ground state.", "The gap in r²SCAN is typically 20 to 30% too narrow, by our tests."], "structure": {"cell": {"a": 9.4}, "sites": [["Ca", "24d", 0, 0.25, 0.25], ["Ge", "4a", 0, 0, 0], ["O", "8c", 0.25, 0.25, 0.25], ["O", "24e", 0.2092, 0, 0]], "relaxed_in": "r²SCAN", "starting_structure": "a calculated one from the Alexandria database"}, "values": {"electronic_permittivity": 3.18, "refractive_index": 1.78, "principal_refractive_indices": [1.784, 1.784, 1.784], "birefringence": 0.0, "reflectance_below_the_gap": 0.079, "electronic_polarisability_Å3_per_formula_unit": 20.9, "electronic_permittivity_tensor": [[3.18, 0, 0], [0, 3.18, 0], [0, 0, 3.18]], "born_charges_e": [{"site": "Ca", "mean": 2.3, "tensor": [[2.38, 0, 0], [0, 2.27, 0.62], [0, 0.62, 2.27]]}, {"site": "Ge", "mean": 3.67}, {"site": "O1", "mean": -2.26}, {"site": "O2", "mean": -2.16, "tensor": [[-2.27, 0, 0], [0, -2.11, 0], [0, 0, -2.11]]}]}, "ground_state": {"method": "r²SCAN", "program": "dft", "energy_above_hull_meV_per_atom": 71, "magnetic_order": "none"}, "run_times": {"this_property": ["HSE06 single point (15 atoms, 16 k-points): 8 s on 16 vCPUs (AMD EPYC).", "HSE06 DFPT permittivity and Born charges with their ground state (15 atoms, 16 k-points): 57 s on 16 vCPUs (AMD EPYC).", "Together these used 17 vCPU-minutes."]}}